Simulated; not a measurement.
{"formula": "FrKSe5", "space_group": "Cm", "property": "electric field gradients and quadrupole couplings", "method": {"name": "r²SCAN+rVV10", "program": "dft", "known_error": "In our tests on 74 crystals, 83 quadrupole couplings of various elements lay typically 10% from the measured ones, and within 25% four times in five, though small ones can be far off."}, "notes": ["The gradients are for atoms at rest. Vzz is the tensor's principal value of largest size. A coupling is the size of eQVzz/h, for the isotope's tabulated quadrupole moment Q (Stone, IAEA, INDC(NDS)-0833, 2021). A site's number counts its element's sites in the structure's order.", "We haven't compared a gradient at Fr with measurement, so the known error doesn't cover it.", "The values leave out spin–orbit coupling.", "The remaining notes are on the crystal's structure and ground state.", "Nearly all the compounds of Fr from which the hull is built are copies of like elements' compounds, so a missing competing phase is likelier than usual.", "The gap in r²SCAN+rVV10 is typically 20 to 30% too narrow, by our tests."], "caution": "Some of these results are doubtful; see the notes after them.", "structure": {"cell": {"a": 11.973, "b": 8.981, "c": 4.842, "beta": 120.01}, "sites": [["Fr", "2a", 0, 0, 0], ["K", "2a", 0.3679, 0, 0.7637], ["Se", "2a", 0.6621, 0, 0.4497], ["Se", "4b", 0.11, 0.2925, 0.6724], ["Se", "4b", 0.2969, 0.25, 0.1735]], "relaxed_in": "r²SCAN+rVV10", "starting_structure": "a guess, made by putting other elements into another crystal's structure, with its cell estimated from like compounds, by learned potentials and a fit to DFT's volumes"}, "values": {"sites": {"Fr": {"Vzz_1e21_V_per_m2": 13.6, "asymmetry": 0.88}, "K": {"Vzz_1e21_V_per_m2": 1.26, "asymmetry": 0.97, "Vzz_axis": "at 76° to its shortest bond (to Se)", "isotope": "39K", "quadrupole_coupling_size_MHz": 1.84, "highest_NQR_line_MHz": 1.05}, "Se1": {"Vzz_1e21_V_per_m2": -62.0, "asymmetry": 0.27}, "Se2": {"Vzz_1e21_V_per_m2": -56.3, "asymmetry": 0.35}, "Se3": {"Vzz_1e21_V_per_m2": 60.4, "asymmetry": 0.03}}}, "ground_state": {"method": "r²SCAN+rVV10", "program": "dft", "energy_above_hull_meV_per_atom": 30, "magnetic_order": "none"}, "notes_on_the_results": {"notes": ["Where the asymmetry is near 1, Vzz's sign and axis say little.", "The remaining notes are on the crystal's structure and ground state.", "The crystal's relaxation moved far from the starting structure."]}, "run_times": {"this_property": ["r²SCAN+rVV10 single point with electric field gradients (7 atoms, 180 k-points): 50 s on 4 vCPUs (Intel Xeon)."]}}